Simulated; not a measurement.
{"formula": "Ba3Au4Sb4", "space_group": "Immm", "property": "optical response and colour of a metal", "method": {"name": "r²SCAN+rVV10", "program": "dft", "known_error": "In our tests on 21 metals, its reflectance near 633 nm missed the measured one by 4 percentage points in the median, but by 19 to 28 in copper, TiN and AuAl₂, and in an earlier test by 38 in VN."}, "notes": ["The spectrum is that of independent particles, without local fields or spin–orbit coupling. The free electrons' damping isn't calculated, but taken as 0.1 eV. The transitions between bands are smeared by 0.1 eV, and their lifetimes, which would smooth peaks and dips, are left out.", "A reflectance is a flat surface's at normal incidence, and the colour is that of its mirror reflection in daylight. They and ε are means over polarisations. The film is free-standing and has that mean ε, and the sunlight is AM1.5G. The sphere is far smaller than the wavelength, and a value for a range is a mean over photon energy.", "r²SCAN+rVV10 puts the filled d bands of Au too high, so any transitions from them begin too low, in a true metal by some tenths of an eV.", "The lowest plasmon is taken as the first energy at which ε₁ rises through zero with an ε₂ under 2, or under 5 if that zero is sharp. The strongest peak of energy loss can lie far higher. Over 8 eV ε₁ often grazes zero, so the plasmon can be many eV wide, and another zero could have counted. Its energy hasn't been tested against measurement."], "values": {"unscreened_plasma_energy_of_free_electrons_eV": 3.2, "least_unscreened_plasma_energy_over_polarisations_eV": 2.14, "polarisation_of_plasmon_and_onset": "along a", "lowest_plasmon_eV": 11.07, "interband_onset_eV": null, "reflectance_percent": {"450 nm": 39, "550 nm": 41, "633 nm": 42, "650 nm": 43}, "permittivity_at_633_nm": {"ε1": 2.4, "ε2": 13}, "interband_ε2": {"0.5 eV": 47, "0.75 eV": 22, "1 eV": 13, "1.25 eV": 14, "1.5 eV": 13, "2 eV": 12, "3 eV": 11, "5 eV": 7.0}, "colour_CIELAB": {"L*": 70, "a*": 0, "b*": 2, "C*": 2}, "sunlight_absorbed_by_an_opaque_piece_percent": 52, "daylight_through_a_10_nm_film_percent": 36, "width_of_hyperbolic_range_eV": 0.0, "absorption_of_a_small_sphere_in_water_um2_per_um3": {"400 to 700 nm": 17, "700 to 1350 nm": 9.3}, "mean_interband_ε2_from_800_to_2500_nm": 19}, "structure": {"cell": {"a": 4.758, "b": 4.777, "c": 28.05}, "sites": [["Ba", "2a", 0, 0, 0], ["Ba", "4j", 0.5, 0, 0.146], ["Au", "4i", 0, 0, 0.4515], ["Au", "4j", 0.5, 0, 0.3055], ["Sb", "4i", 0, 0, 0.2498], ["Sb", "4j", 0.5, 0, 0.4024]], "relaxed_in": "r²SCAN+rVV10", "starting_structure": "a calculated one from the Alexandria database"}, "ground_state": {"method": "r²SCAN+rVV10", "program": "dft", "energy_above_hull_meV_per_atom": 70, "magnetic_order": "none"}, "notes_on_the_results": {"notes": ["The free electrons' plasma energy is 3.20 eV (3.7 along a, 3.6 along b and 2.1 along c). The plasmon is given for light polarised along a, where the crystal conducts best. That polarisation's ε₁ first rises through zero at 1.07 eV, but with an ε₂ of 17 that is too damped to count as a plasmon. The lowest zero that is sharp, or has little loss, is the plasmon at 11.07 eV.", "For light polarised along a, the ε₂ of the transitions between bands is already over 1 at 0.3 eV, the lowest energy that is looked at, so no onset is given. A clear window, in which it stays under 1 just above the plasmon, is looked for only where the plasmon lies under 5 eV.", "At 633 nm, by axis, ε is −0.07 + 15i along a, 3.2 + 6.4i along b and 3.9 + 18i along c. Depending on the polarisation, it reflects 49% along a, 28% along b and 49% along c, a contrast of 20 points by the unrounded values.", "The absorption of a small sphere of it in water has no strong, clear peak between 0.5 and 5 eV, but rises to 68 μm² per μm³ by 5 eV. The sphere's plasmon needs ε₁ near −3.5 and a small ε₂.", "From 2.64 eV to 4.81 eV, ε₁ is negative for one polarisation and positive for another, and that is the widest of several such stretches. But to count as hyperbolic it has to be larger in size than ε₂ in both, and no such range is 0.05 eV wide. Within that stretch it comes nearest at 4.52 eV, where ε is −1.5 + 5.8i along a, 2.0 + 7.8i along b and 1.3 + 11i along c.", "The remaining notes are on the crystal's structure and ground state.", "Another structure of this formula, one from Alexandria in space group C2/m, lies 27 meV per atom below the crystal."]}, "run_times": {"this_property": ["r²SCAN+rVV10 single point with independent-particle optics (11 atoms, 200 k-points, 186 bands, k·p interpolation between the k-points): 2.1 min on 16 vCPUs (Intel Xeon)."]}}